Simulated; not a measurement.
{"formula": "AgAlTeSe", "space_group": "I2_12_12_1", "property": "point defect", "of": {"defect": "Se vacancy"}, "method": {"name": "DD-RSH-CAM supercell at one k-point, with the atoms held where r²SCAN+rVV10 left them after a search in PBEsol, and corrected for its size", "program": "VASP 6.6.1, with our DFT code for the band gap and the permittivities, and pydefect 0.10.1 for the correction", "known_error": "Seven anion vacancies' levels were 0.2 eV from measured ones on average."}, "notes": ["Charges from +2 to −2 were calculated, in a supercell of 48 atoms whose images lie 11.4 Å apart. There, at one mean-value k-point, away from Γ, VASP relaxed 13 defect structures with PBEsol, and then, with r²SCAN+rVV10, the best at each charge that the defect held. A relaxation stops, often at its first step in the second functional, once it is predicted to gain under 4 meV more in the first or 8 meV in the second, and that gain is counted. One that runs out of steps may have up to 50 meV left. The size correction (after Kumagai and Oba) uses a static permittivity of 8.8 to 9.2 by axis.", "Only the nearest neighbours are listed, so longer bonds may be left out.", "The remaining notes are on the crystal's structure and ground state.", "r²SCAN+rVV10 puts Cu's and Ag's filled d levels too high, so such a compound's gap is typically 0.6 to 1.1 eV too narrow, and can close.", "With spin–orbit coupling a gap in r²SCAN+rVV10 is usually too narrow, so it needn't be nearer the real one than the gap without."], "caution": "Some of these results are doubtful; see the notes after them.", "values": {"host_band_gap_eV": 2.51, "stable_charges": [2, 0, -1, -2], "transition_levels": [{"charges": "+2/0", "above_valence_band_eV": 0.91, "below_conduction_band_eV": 1.61}, {"charges": "0/-1", "above_valence_band_eV": 1.88, "below_conduction_band_eV": 0.63}, {"charges": "-1/-2", "above_valence_band_eV": 2.37, "below_conduction_band_eV": 0.14}]}, "structure": {"cell": {"a": 6.078, "b": 6.281, "c": 11.382}, "sites": [["Ag", "4c", 0, 0.25, 0.1107], ["Al", "4c", 0, 0.25, 0.6164], ["Te", "4a", 0.7328, 0, 0.25], ["Se", "4b", 0.25, 0.9593, 0]], "relaxed_in": "r²SCAN+rVV10", "starting_structure": "a calculated one, made by putting other elements into a structure from the Materials Project or the Crystallography Open Database and relaxing it with the learned potential PET-OMat"}, "ground_state": {"method": "r²SCAN+rVV10", "program": "our DFT code", "energy_above_hull_meV_per_atom": 27, "magnetic_order": "none"}, "notes_on_the_results": {"notes": ["VASP then ran DD-RSH-CAM on five of the defect's structures and on the perfect cell, with the atoms held. Those are the states that were stable in r²SCAN or might become so, and the hybrid hasn't tested any other charge. The valence-band top is the perfect cell's highest level, moved by r²SCAN's step from its k-point to the true top, and the gap of 2.5 eV is DD-RSH-CAM's by our DFT code. These values leave out spin–orbit coupling, which narrows the ground state's gap by 0.14 eV. DD-RSH-CAM's share of exact exchange falls from 100% at short range to 14% at long range, which is the inverse of the crystal's electronic permittivity, and is half way between at 0.4 Å.", "As the Fermi level rises through the gap, the defect's charge goes from +2 to 0, then −1, then −2. (+2/0) lies 0.91 eV above the valence-band top and 1.61 eV below the conduction-band bottom. It takes more than one electron at once (negative U), and there the charge +1 lies 0.81 eV higher. (0/−1) lies 1.88 eV above the valence-band top and 0.63 eV below the conduction-band bottom. (−1/−2) lies 2.37 eV above the valence-band top and 0.14 eV below the conduction-band bottom.", "Counting from the valence-band top, the study from r²SCAN+rVV10's energies, in HSE06's gap of 2.1 eV, has (+2/0) at 0.51 eV; (0/−1) at 1.66 eV. That puts (+2/0) 1.56 eV and (0/−1) 0.41 eV below HSE06's conduction-band bottom.", "At a charge of +2, one Al atom nearby moves 1.2 Å away from the site, and then has 1 Se at 2.35 Å, 2 Te at 2.53 to 2.57 Å and 1 Ag at 2.82 Å, while one other Al atom moves 1.2 Å away from the site. At a charge of 0, one Ag atom nearby moves 1.5 Å towards the site, and then has 1 Ag at 2.64 Å, 2 Te at 2.80 to 3.14 Å and 2 Al at 2.83 Å, while one other Ag atom moves 1.5 Å towards the site. At a charge of −1, with one unpaired electron and 68% of the atoms' spin on two Al, two Te and two Ag, one Ag atom nearby moves 1.5 Å towards the site, and then has 1 Ag at 2.63 Å, 2 Al at 2.78 Å and 2 Te at 2.82 to 3.16 Å, while one other Ag atom moves 1.5 Å towards the site. At a charge of −2, one Ag atom nearby moves 1.7 Å towards the site, and then has 2 Al at 2.55 to 2.78 Å, 1 Ag at 2.65 Å and 1 Te at 2.90 Å, while one other Ag atom moves 1.2 Å towards the site.", "That near the conduction-band bottom, and at so high a charge, (−1/−2) may not lie in the gap at all, given the error of the correction for the cell's size."]}, "run_times": {"this_property": ["Our DFT code, r²SCAN DFPT permittivity and Born charges with their ground state (8 atoms, 72 k-points, further k-points of its own for the field's response): 24 s on 16 vCPUs (AMD EPYC).", "Our DFT code, RPA@r²SCAN dielectric matrix at one q-point with its ground state (8 atoms, 4 k-points, 906 empty bands, 150 eV screening cutoff): 24 s on 16 vCPUs (AMD EPYC).", "Our DFT code, DD-RSH-CAM single point (8 atoms, 48 k-points): 49 s on 16 vCPUs (AMD EPYC).", "Our DFT code, DD-RSH-CAM's screened stand-in single point with band energies (8 atoms, 48 k-points, bands at 3 k-points): 90 s on 16 vCPUs (AMD EPYC).", "Our DFT code, r²SCAN single point, 2 runs (8 atoms): 12 s (48 k-points) and 19 s (180 k-points) on 4 vCPUs (AMD EPYC).", "Our DFT code, r²SCAN single point with band energies, 2 runs (8 atoms, 48 k-points): 9 s (bands at 4 k-points) and 21 s (bands at 76 k-points) on 4 vCPUs (AMD EPYC).", "Our DFT code, HSE06 single point with band energies (8 atoms, 48 k-points, bands at 2 k-points): 57 s on 16 vCPUs (AMD EPYC).", "Our DFT code, r²SCAN single point with band energies (8 atoms, 5×5×5 k-mesh, bands at 4 k-points): 12 s on 4 vCPUs (AMD EPYC).", "Our DFT code, r²SCAN DFPT Γ-point phonons, permittivity and Born charges with their ground state (8 atoms, 72 k-points, 6×6×6 k-mesh for the density and further k-points of its own for the field's response): 56 s on 16 vCPUs (AMD EPYC).", "pydefect, finite-size charge corrections, 21 runs: 2 to 3 s each on 4 vCPUs, summing to 57 s.", "Its runs, timed or not, include those on the perfect crystal, and the semilocal search for the defect's structures."]}}